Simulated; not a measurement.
{"formula": "Y2VIr3", "space_group": "R-3m", "property": "phonon-limited electrical resistivity", "method": {"name": "Harmonic phonons and their coupling to the electrons by linear response in r²SCAN, without spin–orbit coupling, and then the Boltzmann equation, whose result our own script scales to the converged plasma energy", "program": "dft", "known_error": "In our tests it gave 0.35 to 1.6 times the measured resistivities of 37 compounds, and typically 0.85 times."}, "notes": ["The mesh of phonons stands for a supercell 12 Å wide. The electrons' smearing of 0.4 eV, with which the phonons were calculated, can hide a weak charge-density wave. For the sums over the Fermi surface, the phonons and their coupling were interpolated onto a much denser mesh.", "The resistivity that is given without an axis is the inverse of the conductivity's mean over directions, the mean free path is a mean too, and the plasma energy a root mean square.", "Spin–orbit coupling is left out, which may matter with Ir.", "In our tests on 20 superconductors, λ in r²SCAN was typically 1.5 times the value inferred from experiment."], "caution": "Some of these results are doubtful; see the notes after them.", "structure": {"cell": {"a": 5.555, "c": 11.942}, "sites": [["Y", "6c", 0, 0, 0.373], ["V", "3a", 0, 0, 0], ["Ir", "9d", 0.5, 0, 0.5]], "relaxed_in": "r²SCAN", "starting_structure": "a guess, made by putting other elements into another crystal's structure, and relaxing or resizing it with learned potentials"}, "values": {"resistivity_300K_microohm_cm": 17, "resistivity_by_axis_300K_microohm_cm": {"a": 21, "c": 12}, "resistivity_rise_300K_percent_per_K": 0.37, "resistivity_77K_microohm_cm": 2.5, "resistivity_of_8nm_wire_along_best_of_three_axes_300K_microohm_cm": 23, "current_weighted_mean_free_path_300K_nm": 7.4, "drude_lifetime_300K_fs": 13, "electronic_thermal_conductivity_by_wiedemann_franz_300K_W_per_m_K": 43, "plasma_energy_eV": 4.6, "plasma_energy_by_axis_eV": {"a": 4.3, "c": 5.3}, "root_mean_square_fermi_speed_1e6_m_per_s": 0.51, "states_of_both_spins_at_fermi_level_per_eV_per_atom": 0.56, "electron_phonon_coupling_lambda": 0.32, "transport_electron_phonon_coupling": 0.32, "phonon_energy_below_which_half_of_the_transport_coupling_lies_meV": 17, "phonon_energy_below_which_half_of_the_resistivity_at_77K_lies_meV": 14}, "ground_state": {"method": "r²SCAN", "program": "dft", "energy_above_hull_meV_per_atom": 0, "magnetic_order": "none"}, "notes_on_the_results": {"notes": ["In μΩ cm, the resistivity is 1207 times the transport coupling, λ_tr, over the square of the plasma energy in eV, times 0.95 for how fully 300 K excites the phonons, and times 0.99 for the rest: the current favours the states that scatter least, and the bands change within kT of the Fermi level. The rise with temperature and the value at 77 K are by Ziman's formula, which at 77 K lay 10 to 80% above the full Boltzmann equation in our tests.", "The wire is a square one along c, the best of three directions at right angles, whose walls scatter every electron diffusely. Wires in other directions may differ: in our two tests on cubic metals, they gave up to 7% more in NiAl, and about twice as much in ReO₃.", "The mean free path isn't scaled to the converged plasma energy, and its convergence with the mesh for the Fermi surface wasn't checked. With an eighth of the points on the mesh for the Fermi surface, the resistivity comes out within 1%, and the wire's differs by under 1%. The full mesh's density of states is within 3% of the converged one. The phonons' own mesh wasn't refined. At q = (0, 0, 1.5) and q = (0.5, 0, 0.5) in the reciprocal axes of the cell that is given, where a distortion would double the primitive cell, the phonons are merely interpolated, so an instability there could be missed."]}, "run_times": {"this_property": ["r²SCAN single point, 2 runs (6 atoms): 5 s (80 k-points) and 21 s (10×10×10 k-mesh) on 4 vCPUs (Intel Xeon).", "r²SCAN relaxation (6 atoms, 500 k-points, 3 steps): 18 s on 4 vCPUs (Intel Xeon).", "r²SCAN DFPT electron–phonon coupling with its ground state, Boltzmann resistivity and Eliashberg equations (6 atoms, 432 k-points, 16-point q-mesh, 8,192-point fine k- and q-mesh): 17 min on 60 vCPUs (Intel Xeon).", "Together these used 17 vCPU-hours."]}}